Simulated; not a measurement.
{"formula": "ReTe2Cl4", "space_group": "I-4", "property": "relaxed structure and formation energy", "method": {"name": "r²SCAN+rVV10", "program": "our DFT code", "known_error": "On crystals of molecules or chains in our tests, it missed measured formation enthalpies by 0.07 eV per atom and volumes by 3% on average. Its competing phases and elements may have used any of our builds. Put on one zero, their energies agreed within 0.13 meV per atom in nine of ten, but about one magnetic run in fifty ended in another state."}, "notes": ["A learned potential took the relaxation's first steps, and DFT finished it. No distortion of lower symmetry was looked for, except any that an order of spins or orbitals brings, so the crystal may be unstable against one.", "The values with spin–orbit coupling rest on a further run, with no atom moved. All the others leave it out. In our tests on six compounds, our DFT code and VASP differed by 0.01 eV per atom on average in the coupling's effect on the formation energy.", "The hull is built from a list of measured and predicted phases of these elements, in the same method. Most of those were relaxed by a learned potential and then loosely by DFT, which in a few left the potential's cell as it was.", "In our tests the cohesive energies of 22 transition metals missed by 0.4 eV per atom on average, and a compound carries its elements' errors in proportion.", "The cohesive energy is relative to free atoms, and not to free molecules.", "A label such as Te1 counts that element's sites, in the structure's order.", "The formation energy is relative to hcp Re, trigonal Te and Cl₂ molecules.", "Our list of phases has no other structure of this formula, so none was compared.", "In a crystal of molecules, the gap in r²SCAN+rVV10 was typically 35 to 45% narrower than by G₀W₀ in our tests.", "With spin–orbit coupling a gap in r²SCAN+rVV10 is usually too narrow, so it needn't be nearer the real one than the gap without."], "caution": "Some of these results are doubtful; see the notes after them.", "values": {"formation_energy_eV_per_atom": -0.67, "energy_above_hull_meV_per_atom": 5, "cohesive_energy_eV_per_atom": 3.28, "band_gap_eV": 2.37, "gap_is_direct": false, "least_direct_gap_eV": 2.39, "density_g_per_cm3": 4.88, "volume_Å3_per_atom": 28.36, "magnetic_order": "none", "formation_energy_with_spin_orbit_eV_per_atom": -0.655, "band_gap_with_spin_orbit_eV": 2.13, "least_direct_gap_with_spin_orbit_eV": 2.13, "dimensions_of_bonding": 0, "is_polar": false, "nearest_neighbours_Å": {"Te–Cl": 2.36, "Re–Cl": 2.5, "Re–Te": 2.6}, "neighbours": {"Re": "2 Cl at 2.50 and 2.51 Å, 4 Te at 2.60 to 2.72 Å and 3 Re (1 at 2.77 and 2 at 2.83 Å) [ReCl₂Te₄ octahedron, angles 65 to 113°]", "Te1": "3 Re (1 at 2.60, 1 at 2.61 and 1 at 2.62 Å)", "Te2": "4 Cl (2 at 2.36 to 2.41 and 2 at 2.80 to 2.82 Å, the nearest two 94° apart) and 1 Re at 2.72 Å", "Cl1 and Cl2": "1 Re at 2.50 to 2.51 Å and 1 Te at 2.80 to 2.82 Å (Re–Cl–Te 61 to 62°)", "Cl3 and Cl4": "1 Te at 2.36 to 2.41 Å"}, "lowest_mixture_of_other_formulas": [{"formula": "ReCl3", "space_group": "R-3m", "share_of_atoms": 0.521, "formation_energy_eV_per_atom": -0.916, "structure_is_from": "the Materials Project"}, {"formula": "Te3Cl2", "space_group": "P2_1/c", "share_of_atoms": 0.42, "formation_energy_eV_per_atom": -0.421, "structure_is_from": "the Materials Project"}, {"formula": "Re3Te8Cl3", "space_group": "P2_12_12", "share_of_atoms": 0.059, "formation_energy_eV_per_atom": -0.358, "structure_is_from": "the Materials Project"}], "energy_above_that_mixture_meV_per_atom": 5}, "structure": {"cell": {"a": 10.806, "c": 13.603}, "sites": [["Re", "8g", 0.0434, 0.1204, 0.0753], ["Te", "8g", 0.0692, 0.1897, 0.8932], ["Te", "8g", 0.2257, 0.2787, 0.133], ["Cl", "8g", 0.0215, 0.6588, 0.0966], ["Cl", "8g", 0.0681, 0.1428, 0.2577], ["Cl", "8g", 0.0913, 0.3435, 0.6607], ["Cl", "8g", 0.1237, 0.8046, 0.5093]], "relaxed_in": "r²SCAN+rVV10", "before_relaxation": {"source": "a calculated one from the Materials Project", "space_group": "I-4", "cell": {"a": 11.203, "c": 14.291}, "sites": [["Re", "8g", 0.0433, 0.1181, 0.0724], ["Te", "8g", 0.0669, 0.1831, 0.8969], ["Te", "8g", 0.2224, 0.273, 0.1265], ["Cl", "8g", 0.0149, 0.6668, 0.0924], ["Cl", "8g", 0.0695, 0.1446, 0.246], ["Cl", "8g", 0.0996, 0.3406, 0.6612], ["Cl", "8g", 0.1338, 0.8035, 0.5098]]}}, "notes_on_the_results": {"notes": ["The strongest bonds, judged by their lengths, form separate Re₄Te₈Cl₁₆ groups, and the shortest contact between those is Cl–Cl at 3.46 Å.", "No moments survive from a start with parallel spins.", "The band gap is indirect, from the zone-boundary point k = (0.5, 0.5, 0) to Γ. The least direct gap lies at Γ. Here k is in the reciprocal axes of the conventional cell.", "Its band edges weren't searched for again with spin–orbit coupling, so its gap with that may be too wide."]}, "run_times": {"relaxation_and_ground_state": ["The learned potential PET-MAD, first guess at the structure, which DFT may not use (28 atoms): 14 s on 4 vCPUs (Intel Xeon).", "Our DFT code, r²SCAN+rVV10 single point (28 atoms, 16 k-points, spin-polarised): 22 s on 16 vCPUs (Intel Xeon).", "Our DFT code, r²SCAN+rVV10 single point (28 atoms, 2×2×2 k-mesh): 22 s on 4 vCPUs (Intel Xeon).", "Our DFT code, r²SCAN+rVV10 relaxation, 2 runs (28 atoms): 22 s (16 k-points, 11 steps) and 41 s (4×4×4 k-mesh, 2 steps) on 16 vCPUs.", "Our DFT code, r²SCAN+rVV10 single point with band energies, 2 runs (28 atoms, 16 k-points): 16 s (bands at 8 k-points) and 24 s (bands at 14 k-points) on 16 vCPUs (Intel Xeon).", "Our DFT code, r²SCAN+rVV10+SOC single point with band energies (28 atoms, 2×2×2 k-mesh, bands at 7 k-points): 29 s on 16 vCPUs (Intel Xeon).", "Together these used 43 vCPU-minutes."]}}